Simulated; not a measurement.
{"formula": "Tl3PbI5", "space_group": "P2_12_12_1", "property": "electric field gradients and quadrupole couplings", "method": {"name": "r²SCAN+rVV10", "program": "dft", "known_error": "In our tests on 74 crystals, 83 quadrupole couplings of various elements lay typically 10% from the measured ones, and within 25% four times in five, though small ones can be far off."}, "notes": ["The gradients are for atoms at rest. Vzz is the tensor's principal value of largest size. A coupling is the size of eQVzz/h, for the isotope's tabulated quadrupole moment Q (Stone, IAEA, INDC(NDS)-0833, 2021). A site's number counts its element's sites in the structure's order.", "Spin–orbit coupling is left out, which can move the gradients at and beside Tl, Pb and I. In our tests it moved some heavy elements' by next to nothing, and Bi's in Bi₂Se₃ by over half.", "The remaining notes are on the crystal's structure and ground state.", "Without spin–orbit coupling, the gap in r²SCAN+rVV10 of a halide of Tl or Pb is typically about 10% too narrow.", "With spin–orbit coupling a gap in r²SCAN+rVV10 is usually too narrow, so it needn't be nearer the real one than the gap without."], "caution": "Some of these results are doubtful; see the notes after them.", "structure": {"cell": {"a": 8.891, "b": 9.638, "c": 16.125}, "sites": [["Tl", "4a", 0.059, 0.0944, 0.2877], ["Tl", "4a", 0.075, 0.1711, 0.9747], ["Tl", "4a", 0.2182, 0.7026, 0.0554], ["Pb", "4a", 0.0733, 0.5446, 0.7947], ["I", "4a", 0.0862, 0.9979, 0.5235], ["I", "4a", 0.083, 0.8537, 0.8669], ["I", "4a", 0.0955, 0.4432, 0.3912], ["I", "4a", 0.2337, 0.2118, 0.7766], ["I", "4a", 0.2284, 0.3445, 0.1472]], "relaxed_in": "r²SCAN+rVV10", "starting_structure": "a calculated one from the Materials Project"}, "values": {"sites": {"Tl1": {"Vzz_1e21_V_per_m2": 6.47, "asymmetry": 0.63}, "Tl2": {"Vzz_1e21_V_per_m2": 3.73, "asymmetry": 0.92}, "Tl3": {"Vzz_1e21_V_per_m2": -3.06, "asymmetry": 0.73}, "Pb": {"Vzz_1e21_V_per_m2": -10.2, "asymmetry": 0.5}, "I1": {"Vzz_1e21_V_per_m2": 10.3, "asymmetry": 0.72, "Vzz_axis": "towards a neighbouring Pb", "isotope": "127I", "quadrupole_coupling_size_MHz": 172, "highest_NQR_line_MHz": 47.6}, "I2": {"Vzz_1e21_V_per_m2": 13.9, "asymmetry": 0.6, "Vzz_axis": "towards a neighbouring Pb", "isotope": "127I", "quadrupole_coupling_size_MHz": 231, "highest_NQR_line_MHz": 65.3}, "I3": {"Vzz_1e21_V_per_m2": 10.9, "asymmetry": 0.73, "Vzz_axis": "towards a neighbouring Pb", "isotope": "127I", "quadrupole_coupling_size_MHz": 181, "highest_NQR_line_MHz": 50.1}, "I4": {"Vzz_1e21_V_per_m2": -8.7, "asymmetry": 0.41, "Vzz_axis": "at 71° to its shortest bond (to Pb)", "isotope": "127I", "quadrupole_coupling_size_MHz": 145, "highest_NQR_line_MHz": 42.1}, "I5": {"Vzz_1e21_V_per_m2": 17.8, "asymmetry": 0.24, "Vzz_axis": "along its bonds to Pb and Tl", "isotope": "127I", "quadrupole_coupling_size_MHz": 295, "highest_NQR_line_MHz": 87.7}}}, "ground_state": {"method": "r²SCAN+rVV10", "program": "dft", "energy_above_hull_meV_per_atom": 4, "magnetic_order": "none"}, "notes_on_the_results": {"notes": ["By Löwdin's projections, I2's p orbital along the axis of Vzz holds 1.68 electrons, and the two across it 1.77 each on average; I3's p orbital along the axis of Vzz holds 1.70 electrons, and the two across it 1.77 each on average; I5's p orbital along the axis of Vzz holds 1.66 electrons, and the two across it 1.80 each on average. These counts move charge from anions to cations, so they compare only between sites with like neighbours, and to about 0.03 electron. In our tests an imbalance of under 0.2 electron followed the gradient poorly.", "We haven't compared a gradient at Tl1, Tl2, Tl3 and Pb with measurement, so the known error doesn't cover it.", "Where the asymmetry is near 1, Vzz's sign and axis say little.", "The remaining notes are on the crystal's structure and ground state.", "The ground state's band edges weren't searched for again with spin–orbit coupling, so its gap with that may be too wide."]}, "run_times": {"this_property": ["r²SCAN+rVV10 single point with electric field gradients (36 atoms, 36 k-points): 70 s on 16 vCPUs (AMD EPYC).", "r²SCAN+rVV10 single point (36 atoms, 36 k-points): 2.8 min on 16 vCPUs (Intel Xeon).", "Together these used 64 vCPU-minutes."]}}